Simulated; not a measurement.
{"formula": "MoS2", "space_group": "P6_3/mmc", "property": "a dopant's or impurity's charge states, levels and formation energy", "of": {"defect": "Ga on Mo's site"}, "series": ["Guests on Mo's site in MoS2 (P6_3/mmc)", "Ga on Mo's site in different crystals"], "results": {"r²SCAN+rVV10": {"method": {"name": "r²SCAN+rVV10 supercell at one k-point, searched from several starting structures in PBEsol, corrected for its size, and set against HSE06's band edges, with the energies of the states that are stable or nearly so from a larger supercell of 114 atoms at four k-points", "program": "VASP 6.6.1 for the supercells and the alignment of the band edges, and our DFT code for the host's permittivities, gap in HSE06 and competing phases, with our own scripts for the search, the relaxations and the size correction", "known_error": "As it's run here, 23 levels of single acceptors were 0.20 eV from measured ones on average, or 48% of their mean depth, and mostly too deep. It gave no value for 1 more, which may be the harder ones. The tests of the method as it's run here weren't blind: the calculation, and our rules for which values count, were refined after results on those cases had been seen, though nothing was fitted to them. With earlier builds and no larger supercell, a blind test missed our pass mark on 15 acceptors, whose depths were 0.20 eV from measured ones on average (75% of the mean depth), and mostly too large. Formation energies were checked only for 8 interstitial 3d metals in Si, and were 0.43 eV (16%) from measured ones on average, and mostly too low.", "formation_energies": "They are VASP's, all lowered by 0.03 eV, which is our DFT code's difference from it on single points at a charge of −1, each with its own elements. That is because VASP's PAW files here are lighter."}, "values": {"host_band_gap_in_HSE06_eV": 1.48, "stable_charges": [0, -1, -2, -3], "transition_levels": [{"charges": "0/-1", "above_valence_band_eV": 0.43, "below_conduction_band_eV": 1.04}, {"charges": "-1/-2", "above_valence_band_eV": 0.82, "below_conduction_band_eV": 0.66}, {"charges": "-2/-3", "above_valence_band_eV": 1.22, "below_conduction_band_eV": 0.26}], "formation_energy_with_fermi_level_at_valence_band_top_eV": {"+1": 4.12, "0": 3.8, "-1": 4.24, "-2": 5.06, "-3": 6.27}, "formation_energy_with_fermi_level_in_mid_gap_eV": 3.5, "growth_for_these_energies": {"favours_the_defect": "most", "chemical_potentials_from_elements_at_0_K_eV": {"Ga": -2.04, "Mo": -2.97}, "in_equilibrium_with": ["elemental S", "solid Ga₂S₃ from the Materials Project"]}, "unpaired_electrons": {"0": 1, "-1": null, "-2": 1, "-3": 0}, "capture_of_a_carrier": {"check_of_the_relaxation_energy": {"method": "r²SCAN+rVV10 in VASP, on its own structures, corrected for each cell's size", "in_the_first_supercell_at_one_k_point_eV": 0.05, "in_114_atoms_with_four_k_points_eV": 0.01}, "charge_before": 0, "captures": "electron", "zero_phonon_line_eV": 1.04, "relaxation_energy_eV": 0.05, "mean_phonon_energy_meV": null, "huang_rhys_factor": null, "classical_barrier_to_nonradiative_capture_eV": null, "emission_peak_if_radiative_eV": 0.99, "emission_width_at_300_K_eV": 0.12}}, "bader_charges": {"method": "Bader's partition of r²SCAN+rVV10's density in our DFT code, on VASP's structures and spins, in units of e. They are usually much smaller than formal charges.", "by_the_cell's_charge": {"0": {"guest": 1.3, "atom_that_it_replaces": 1.32, "nearest_neighbours": [{"element": "S", "count": 6, "mean_charge": -0.71, "in_the_perfect_crystal": -0.66}]}, "−1": {"guest": 1.31, "atom_that_it_replaces": 1.32, "nearest_neighbours": [{"element": "S", "count": 6, "mean_charge": -0.74, "in_the_perfect_crystal": -0.66}]}, "−2": {"guest": 1.32, "atom_that_it_replaces": 1.32, "nearest_neighbours": [{"element": "S", "count": 6, "mean_charge": -0.77, "in_the_perfect_crystal": -0.66}]}, "−3": {"guest": 1.33, "atom_that_it_replaces": 1.32, "nearest_neighbours": [{"element": "S", "count": 6, "mean_charge": -0.8, "in_the_perfect_crystal": -0.66}]}}}, "second_code": {"method": "Our DFT code repeated the stable states in r²SCAN+rVV10 as single points on VASP's structures and spins, with its own PAW files and its own energies of the elements. It then searched each for a lower electronic state, with the spin free and the atoms held. The structures, the band edges, any change in a larger supercell and any hydrogen-like estimate are taken from the first calculation, so those aren't checked.", "levels_above_valence_band": {"(0/−1)": {"VASP_eV": 0.43, "dft_eV": 0.46, "difference_as_percent_of_the_gap": 1.4}, "(−1/−2)": {"VASP_eV": 0.82, "dft_eV": 0.8, "difference_as_percent_of_the_gap": -1.3}, "(−2/−3)": {"VASP_eV": 1.22, "dft_eV": 1.19, "difference_as_percent_of_the_gap": -1.6}}, "formation_energy_from_the_elements_in_mid_gap": {"VASP_eV": 4.46, "dft_eV": 4.43, "difference_as_percent": -0.7}, "search_by_charge": {"0": "It found no state more than 0.05 eV lower.", "−1": "It found no state more than 0.05 eV lower.", "−2": "It found no state more than 0.05 eV lower.", "−3": "It found no state more than 0.05 eV lower."}}, "g0w0": {"method": "Our DFT code ran G₀W₀ from r²SCAN, without spin–orbit coupling, on the host's own cell, with a k-mesh of 5×5×2, and on the defect's closed shells, with the supercell's 54 sites and one k-point. A closed shell's quasiparticle gives the level with the atoms held, and our own code corrects that for the cell's size, taking its charge as a point. It also adds the change that treating the layers as dielectric slabs makes to r²SCAN+rVV10's level in that cell. VASP's energy of the relaxation that follows is added where an electron leaves, and subtracted where one arrives. A level that takes several electrons at once is the mean of its steps. These levels weren't converged in the cell's size or checked against measurements, and a d or f level can depend strongly on the functional from which G₀W₀ starts.", "host's_gap_eV": 1.41, "levels": {"(−2/−3)": {"r²SCAN+rVV10's_level_as_percent_of_HSE06's_gap": 82, "doubt": "Our DFT code warned of this quasiparticle, or it mixes several of r²SCAN's orbitals.", "G₀W₀'s_level_above_its_valence_band_eV": 1.35, "as_percent_of_its_gap": 96, "steps": [{"from_charge": -3, "to_charge": -2, "G₀W₀'s_level_with_the_atoms_held_eV": 1.47, "r²SCAN+rVV10's_relaxation_energy_eV": 0.03, "change_in_a_larger_supercell_eV": -0.15}]}}}}, "HSE06": {"method": {"name": "HSE06 supercell at one k-point, with the atoms relaxed from where r²SCAN+rVV10 left them after a search in PBEsol, and corrected for its size, with r²SCAN+rVV10's changes of energy in a larger supercell of 114 atoms at four k-points", "program": "Our DFT code, after the semilocal runs in VASP 6.6.1, with our own scripts for the search, the relaxations and the size correction", "known_error": "As it's run here, 22 levels of single acceptors were 0.12 eV from measured ones on average, or 29% of their mean depth. It gave no value for 2 more, which may be the harder ones. The tests of the method as it's run here weren't blind: the calculation, and our rules for which values count, were refined after results on those cases had been seen, though nothing was fitted to them."}, "values": {"host_band_gap_eV": 1.35, "stable_charges": [0, -1, -2, -3], "transition_levels": [{"charges": "0/-1", "above_valence_band_eV": 0.34, "below_conduction_band_eV": 1.01}, {"charges": "-1/-2", "above_valence_band_eV": 0.65, "below_conduction_band_eV": 0.7}, {"charges": "-2/-3", "above_valence_band_eV": 1.07, "below_conduction_band_eV": 0.28}], "capture_of_a_carrier": {"check_of_the_relaxation_energy": {"method": "r²SCAN+rVV10 in VASP, on its own structures, corrected for each cell's size", "in_the_first_supercell_at_one_k_point_eV": 0.05, "in_114_atoms_with_four_k_points_eV": 0.01}, "charge_before": 0, "captures": "electron", "zero_phonon_line_eV": 1.01, "relaxation_energy_eV": 0.02, "mean_phonon_energy_meV": null, "huang_rhys_factor": null, "classical_barrier_to_nonradiative_capture_eV": null, "emission_peak_if_radiative_eV": 0.98, "emission_width_at_300_K_eV": 0.08}}}, "DD-RSH-CAM": {"method": {"name": "DD-RSH-CAM supercell at one k-point, with the atoms relaxed from where r²SCAN+rVV10 left them after a search in PBEsol, and corrected for its size, with r²SCAN+rVV10's changes of energy in a larger supercell of 114 atoms at four k-points", "program": "Our DFT code, after the semilocal runs in VASP 6.6.1, with our own scripts for the search, the relaxations and the size correction", "known_error": "As it's run here, 20 levels of single acceptors were 0.53 eV from measured ones on average, or 122% of their mean depth, and mostly too deep. We count that as a miss. It gave no value for 4 more, which may be the harder ones. The tests of the method as it's run here weren't blind: the calculation, and our rules for which values count, were refined after results on those cases had been seen, though nothing was fitted to them."}, "values": {"host_band_gap_eV": 1.38, "stable_charges": [0, -1, -2, -3], "transition_levels": [{"charges": "0/-1", "above_valence_band_eV": 0.36, "below_conduction_band_eV": 1.02}, {"charges": "-1/-2", "above_valence_band_eV": 0.68, "below_conduction_band_eV": 0.69}, {"charges": "-2/-3", "above_valence_band_eV": 1.1, "below_conduction_band_eV": 0.28}], "capture_of_a_carrier": {"check_of_the_relaxation_energy": {"method": "r²SCAN+rVV10 in VASP, on its own structures, corrected for each cell's size", "in_the_first_supercell_at_one_k_point_eV": 0.05, "in_114_atoms_with_four_k_points_eV": 0.01}, "charge_before": 0, "captures": "electron", "zero_phonon_line_eV": 1.02, "relaxation_energy_eV": 0.02, "mean_phonon_energy_meV": null, "huang_rhys_factor": null, "classical_barrier_to_nonradiative_capture_eV": null, "emission_peak_if_radiative_eV": 0.99, "emission_width_at_300_K_eV": 0.08}}}}, "agreement": "The functionals r²SCAN+rVV10, HSE06 and DD-RSH-CAM agree that this defect can turn negative (an acceptor level), and that it is stable at a charge of 0, −1, −2 and −3. A level counts here however deep it is, and needn't dope the crystal. Of the levels that can be compared, (−1/−2) differs most: r²SCAN+rVV10, HSE06 and DD-RSH-CAM put it 55%, 48% and 49% of the way up their gaps, and differ by 7% of the gap. These results aren't independent: the hybrids start from r²SCAN+rVV10's structures and spins, or from each other's, and try no other charge, and r²SCAN+rVV10 takes HSE06's band edges.", "formation_energy_from_the_elements_in_mid_gap": {"about": "The guest comes from its element at 0 K, and any atom that it replaces returns to its own, so no compound limits their chemical potentials. The Fermi level is in the middle of HSE06's gap, and each method has its own lowest charge there. The elements have r²SCAN's structures and magnetic orders in each method, but for weak moments and moves worth under 0.05 eV, and any change that r²SCAN found in a larger supercell is added in each. Unless it's noted otherwise, the r²SCAN and rev-vdW-DF2 values are VASP's, shifted by our DFT code's difference from it on single points in r²SCAN. The HSE06 value comes from the same code and supercells as its levels, with no dispersion forces. The rev-vdW-DF2 value comes from single points in VASP on r²SCAN's structures and spins, at each charge within 0.5 eV of the lowest in r²SCAN. HSE06's and rev-vdW-DF2's formation energies haven't been checked against measurements. The charge in mid-gap is −1 in r²SCAN+rVV10, −2 in HSE06, −1 in rev-vdW-DF2. HSE06's value rests on elemental Mo, and a hybrid is poorly suited to a metal with partly filled d bands.", "r²SCAN+rVV10": {"program": "VASP, shifted towards our DFT code", "charge": -1, "energy_eV": 4.43}, "HSE06": {"program": "our DFT code", "charge": -2, "energy_eV": 4.53, "by_charge_with_fermi_level_at_valence_band_top_eV": {"0": 4.89, "−1": 5.23, "−2": 5.88, "−3": 6.95}}, "rev-vdW-DF2": {"program": "VASP, shifted towards our DFT code", "charge": -1, "energy_eV": 4.41}, "agreement": {"on_the_sign": "they agree", "spread_eV": 0.12, "spread_as_percent_of_the_mean_size": 3}}, "explaining_quantities": {"about": "These are for the first supercell, and the charges that came out stable, except those whose energy is only an estimate. Each functional relaxes from the last one's structure, and stops once it's predicted to gain under 8 meV more (16 in r²SCAN, after its first step), so distances may be a few hundredths of an Å off its own minimum, or still the last one's. One k-point can split bonds that should be equal, by as much as 6% for a soft centre in a narrow gap, and so a splitting of that size doesn't show a real distortion. A guest's move off its site may be false too. Orbitals are Kohn–Sham ones at the supercell's one k-point, which misses the band edges, and count from that functional's own valence-band top with no correction for the cell's charge, so they aren't transition levels. The nearest atoms needn't all be bonded.", "host_band_edges_on_r²SCAN+rVV10's_structure_with_the_mean_potentials_aligned": {"r²SCAN+rVV10": {"valence_band_top_eV": 0.0, "conduction_band_bottom_eV": 1.02}, "HSE06": {"valence_band_top_eV": -0.29, "conduction_band_bottom_eV": 1.19}}, "host_static_permittivity_in_r²SCAN_principal_values": [5.8, 14.8, 14.8], "r²SCAN+rVV10": {"moments_and_shares": "within VASP's atomic spheres", "nearest_atoms_of_the_replaced_atom_Å": {"S": [2.4, 2.4, 2.4, 2.4, 2.4, 2.41]}, "by_charge": {"0": {"nearest_atoms_Å": {"S": [2.45, 2.45, 2.45, 2.45, 2.45, 2.46]}, "guest_off_its_site_Å": 0.04, "largest_move_of_a_host_atom_Å": 0.12, "the_cell's_moment_μB": 1, "moment_on_the_guest_μB": 0.01, "highest_filled_orbital": {"eV": -0.34, "percent_on_the_guest": 1}, "lowest_empty_orbital": {"eV": -0.06, "percent_on_the_guest": 2}}, "-1": {"is_settled": false, "nearest_atoms_Å": {"S": [2.43, 2.43, 2.44, 2.44, 2.44, 2.44]}, "guest_off_its_site_Å": 0.04, "largest_move_of_a_host_atom_Å": 0.1, "the_cell's_moment_μB": 2, "moment_on_the_guest_μB": 0.01, "highest_filled_orbital": {"eV": 0.11, "percent_on_the_guest": 2}, "lowest_empty_orbital": {"eV": 0.47, "percent_on_the_guest": 1}}, "-2": {"nearest_atoms_Å": {"S": [2.41, 2.42, 2.42, 2.43, 2.44, 2.44]}, "guest_off_its_site_Å": 0.03, "largest_move_of_a_host_atom_Å": 0.09, "the_cell's_moment_μB": 1, "moment_on_the_guest_μB": 0.01, "highest_filled_orbital": {"eV": 0.58, "percent_on_the_guest": 2}, "lowest_empty_orbital": {"eV": 0.88, "percent_on_the_guest": 2}}, "-3": {"nearest_atoms_Å": {"S": [2.41, 2.41, 2.42, 2.42, 2.42, 2.42]}, "guest_off_its_site_Å": 0.03, "largest_move_of_a_host_atom_Å": 0.08, "the_cell's_moment_μB": 0, "highest_filled_orbital": {"eV": 0.89, "percent_on_the_guest": 2}, "lowest_empty_orbital": {"eV": 1.11, "percent_on_the_guest": 0}}}}, "HSE06": {"moments_and_shares": "Hirshfeld's and Voronoi's, in our DFT code", "nearest_atoms_of_the_replaced_atom_Å": {"S": [2.39, 2.39, 2.39, 2.39, 2.39, 2.39]}, "by_charge": {"0": {"nearest_atoms_Å": {"S": [2.43, 2.44, 2.44, 2.44, 2.44, 2.45]}, "guest_off_its_site_Å": 0.04, "largest_move_of_a_host_atom_Å": 0.1, "the_cell's_moment_μB": 1, "moment_on_the_guest_μB": 0.03, "highest_filled_orbital": {"eV": -0.44, "percent_on_the_guest": 1}, "lowest_empty_orbital": {"eV": 0.43, "percent_on_the_guest": 3}}, "-1": {"no_atom_moved_in_this_functional": true, "nearest_atoms_Å": {"S": [2.42, 2.42, 2.42, 2.43, 2.43, 2.43]}, "guest_off_its_site_Å": 0.04, "largest_move_of_a_host_atom_Å": 0.1, "the_cell's_moment_μB": 2, "moment_on_the_guest_μB": 0.05, "highest_filled_orbital": {"eV": 0.09, "percent_on_the_guest": 3}, "lowest_empty_orbital": {"eV": 0.93, "percent_on_the_guest": 3}}, "-2": {"nearest_atoms_Å": {"S": [2.4, 2.41, 2.42, 2.42, 2.44, 2.44]}, "guest_off_its_site_Å": 0.04, "largest_move_of_a_host_atom_Å": 0.1, "the_cell's_moment_μB": 1, "moment_on_the_guest_μB": 0.03, "highest_filled_orbital": {"eV": 0.61, "percent_on_the_guest": 3}, "lowest_empty_orbital": {"eV": 1.42, "percent_on_the_guest": 3}}, "-3": {"nearest_atoms_Å": {"S": [2.4, 2.4, 2.41, 2.41, 2.41, 2.41]}, "guest_off_its_site_Å": 0.03, "largest_move_of_a_host_atom_Å": 0.08, "the_cell's_moment_μB": 0, "highest_filled_orbital": {"eV": 1.04, "percent_on_the_guest": 3}, "lowest_empty_orbital": {"eV": 1.41, "percent_on_the_guest": 0}}}}, "DD-RSH-CAM": {"moments_and_shares": "Hirshfeld's and Voronoi's, in our DFT code", "nearest_atoms_of_the_replaced_atom_Å": {"S": [2.39, 2.39, 2.39, 2.39, 2.39, 2.39]}, "by_charge": {"0": {"nearest_atoms_Å": {"S": [2.44, 2.44, 2.44, 2.45, 2.45, 2.45]}, "guest_off_its_site_Å": 0.04, "largest_move_of_a_host_atom_Å": 0.1, "the_cell's_moment_μB": 1, "moment_on_the_guest_μB": 0.03, "highest_filled_orbital": {"eV": -0.43, "percent_on_the_guest": 1}, "lowest_empty_orbital": {"eV": 0.46, "percent_on_the_guest": 3}}, "-1": {"nearest_atoms_Å": {"S": [2.43, 2.43, 2.43, 2.43, 2.44, 2.44]}, "guest_off_its_site_Å": 0.04, "largest_move_of_a_host_atom_Å": 0.1, "the_cell's_moment_μB": 2, "moment_on_the_guest_μB": 0.05, "highest_filled_orbital": {"eV": 0.09, "percent_on_the_guest": 3}, "lowest_empty_orbital": {"eV": 0.96, "percent_on_the_guest": 3}}, "-2": {"nearest_atoms_Å": {"S": [2.4, 2.41, 2.42, 2.42, 2.44, 2.44]}, "guest_off_its_site_Å": 0.04, "largest_move_of_a_host_atom_Å": 0.1, "the_cell's_moment_μB": 1, "moment_on_the_guest_μB": 0.03, "highest_filled_orbital": {"eV": 0.6, "percent_on_the_guest": 3}, "lowest_empty_orbital": {"eV": 1.4, "percent_on_the_guest": 3}}, "-3": {"nearest_atoms_Å": {"S": [2.4, 2.41, 2.42, 2.42, 2.42, 2.42]}, "guest_off_its_site_Å": 0.03, "largest_move_of_a_host_atom_Å": 0.08, "the_cell's_moment_μB": 0, "highest_filled_orbital": {"eV": 0.99, "percent_on_the_guest": 3}, "lowest_empty_orbital": {"eV": 1.44, "percent_on_the_guest": 0}}}}}, "structure": {"host": {"relaxed_in": "r²SCAN+rVV10", "relaxed_by": "our DFT code", "cell": {"a": 3.173, "c": 12.436}, "sites": [["Mo", "2c", "1/3", "2/3", 0.25], ["S", "4f", "1/3", "2/3", 0.6249]], "starting_structure": "a measured one from the Crystallography Open Database"}, "defect_in_r²SCAN+rVV10": {"supercell_vectors_Å": [[9.52, 0.0, 0.0], [4.76, 8.244, 0.0], [0.0, 0.0, 12.436]], "the_16_nearest_atoms_from_the_guest_by_charge_Å": {"0": [["S", -0.05, 1.9, 1.54], ["S", 1.62, -1.0, 1.54], ["S", -1.65, -0.96, 1.53], ["S", -1.64, -0.96, -1.55], ["S", -0.05, 1.9, -1.56], ["S", 1.62, -1.0, -1.56], ["Mo", 1.56, 2.8, -0.01], ["Mo", 3.2, -0.05, -0.01], ["Mo", -3.26, -0.03, -0.01], ["Mo", -1.66, -2.82, -0.01], ["Mo", -1.65, 2.83, -0.01], ["Mo", 1.63, -2.86, -0.01], ["S", 3.13, 1.8, 1.53], ["S", 3.13, 1.8, -1.55], ["S", -3.19, 1.81, 1.54], ["S", -0.02, -3.67, 1.54]], "-1, not settled": [["S", -0.04, 1.88, 1.54], ["S", 1.61, -0.98, 1.54], ["S", -0.04, 1.88, -1.55], ["S", -1.64, -0.96, 1.53], ["S", 1.61, -0.98, -1.55], ["S", -1.64, -0.96, -1.54], ["Mo", 1.56, 2.81, -0.01], ["Mo", 3.22, -0.07, -0.01], ["Mo", -1.65, 2.81, -0.01], ["Mo", 1.61, -2.84, -0.01], ["Mo", -3.27, -0.04, -0.01], ["Mo", -1.66, -2.83, -0.01], ["S", 3.12, 1.79, 1.52], ["S", 3.12, 1.79, -1.54], ["S", -3.19, 1.81, 1.53], ["S", -3.19, 1.81, -1.55]], "-2": [["S", -0.04, 1.86, 1.53], ["S", -0.04, 1.86, -1.54], ["S", 1.6, -0.97, 1.53], ["S", 1.6, -0.97, -1.54], ["S", -1.65, -0.96, 1.53], ["S", -1.64, -0.96, -1.54], ["Mo", 1.59, 2.78, -0.01], ["Mo", 3.21, -0.02, -0.01], ["Mo", -1.63, 2.81, -0.01], ["Mo", 1.63, -2.82, -0.01], ["Mo", -3.27, -0.02, -0.01], ["Mo", -1.67, -2.83, -0.01], ["S", 3.15, 1.82, 1.54], ["S", 3.15, 1.82, -1.55], ["S", -0.01, -3.66, 1.53], ["S", -3.18, 1.82, 1.54]], "-3": [["S", -0.02, 1.86, 1.53], ["S", 1.6, -0.96, -1.54], ["S", -1.62, -0.94, -1.53], ["S", -0.02, 1.87, -1.54], ["S", 1.61, -0.96, 1.54], ["S", -1.62, -0.95, 1.53], ["Mo", 1.58, 2.81, 0.0], ["Mo", -1.62, 2.79, -0.01], ["Mo", 3.23, -0.04, 0.0], ["Mo", 1.61, -2.81, 0.0], ["Mo", -3.27, -0.03, 0.0], ["Mo", -1.65, -2.83, 0.0], ["S", 3.14, 1.81, 1.54], ["S", 3.14, 1.81, -1.54], ["S", -3.18, 1.82, 1.54], ["S", -3.19, 1.82, -1.55]]}}}, "notes": {"on all the methods": ["Charges from +1 to −3 were calculated, in a supercell of 54 atoms whose images lie 9.5 Å apart. There, at one mean-value k-point, away from Γ, VASP relaxed 48 defect structures with PBEsol, and then, with r²SCAN+rVV10, the best at each charge that the defect held. A relaxation stops, often at its first step in the second functional, once it is predicted to gain under 4 meV more in the first or 8 meV in the second (16 after its first step), and that gain is counted. One that runs out of steps may have up to 50 meV left. The size correction (after Kumagai and Oba) uses a static permittivity of 5.8 to 14.8 by axis. That correction takes the crystal as uniform, and served for the search's comparisons of sites, structures and spins in PBEsol and r²SCAN+rVV10, and for relaxation energies. For the formation energies and levels it was then replaced, in each functional and supercell, by a like correction for a Gaussian charge in a stack of dielectric slabs, one for each layer, with 0.7 Å of vacuum between them and the same overall permittivities. That includes a dipole across the nearest gap between layers, whose size was matched to the far atoms' potentials. None of the tests against measurements used the slabs. Of the structures in PBEsol, 28 began from random distortions, at charges of +1, 0, −1, −2 and −3. Where PBEsol left other forms near the best there, the lowest few were relaxed in r²SCAN+rVV10 too. That stage found no clearly lower state that is counted.", "Only the nearest neighbours are listed, so longer bonds may be left out.", "Every value leaves out spin–orbit coupling, which in r²SCAN+rVV10 hardly changes the host's gap.", "The host was relaxed with its symmetry kept. On a coarser k-mesh that both codes took, VASP's gap with the supercell's PAW files differs from our DFT code's in HSE06 by +0.013 eV (+0.9%), and in DD-RSH-CAM by +0.011 eV (+0.7%).", "DD-RSH-CAM's share of exact exchange comes from the electronic permittivity in r²SCAN, and wasn't made self-consistent. Fitted to the screening in the random-phase approximation on r²SCAN's bands, its inverse range is 1.39 Å⁻¹.", "The search can still miss a lower structure. In 91 settled defects of a random sample, twelve further random starting structures at each charge that they held lowered the least energy at some Fermi level by over 0.1 eV in 11, in r²SCAN's first supercell. The median of those falls was 0.4 eV (17% of the gap), and the largest 1.9 eV. Counting unstable charges too, 27 of 424 states fell by over 0.1 eV. This record's values include no such further random structures.", "To scale any error here, 0.1 eV is 6.8% of this crystal's gap in HSE06. The tests and other runs of ours that the methods' notes cite mostly used earlier builds of the programs."], "on r²SCAN+rVV10": ["Aligned by the mean electrostatic potential, HSE06's valence-band top lies 0.29 eV below r²SCAN+rVV10's, and its conduction-band bottom 0.17 eV above r²SCAN+rVV10's, whose gap is 1.02 eV with the supercell's settings. Unless it is said below, a deep level stays put while those edges move, so its depth changes by that edge's shift.", "With r²SCAN+rVV10, VASP also relaxed the states that are stable or nearly so in a larger supercell, of 114 atoms whose images lie 13.8 Å apart, and corrected them likewise. That changed their energies by +0.12 eV at +1, −0.06 eV at 0, +0.03 eV at −1, −0.02 eV at −2 and −0.17 eV at −3. In that cell they and the perfect crystal were last relaxed with four k-points in place of one, which by itself changed their energies by up to 0.01 eV. But at +1 the run with four can't be used, as it didn't finish, moved the far atoms too or brought one of the defect's levels into a band. So the energy there is less sure, and takes that change from the nearest charge that has its own. The results include those changes, while the structures and the relaxation that follows a capture are the first cell's. Any other charge takes the change of the nearest one that was repeated. Counting from the valence-band top, the first cell alone gave (0/−1) at 0.35 eV; (−1/−2) at 0.87 eV; (−2/−3) at 1.36 eV. A still larger cell might move (−2/−3) by up to as much again, either way.", "No positive state was found to be stable in the gap (though the crossing (+1/0) lies only 0.32 eV inside the valence band).", "At a charge of −1, with two unpaired electrons and 73% of the atoms' spin on four Mo, it has 6 S at 2.44 Å, where Mo had 6 S at 2.40 Å. At a charge of 0, with one unpaired electron and 56% of the atoms' spin on two Mo, it has 6 S at 2.45 Å, where Mo had 6 S at 2.40 Å. At a charge of −2, with one unpaired electron and 80% of the atoms' spin on four Mo, it has 6 S at 2.41 to 2.44 Å, where Mo had 6 S at 2.40 Å. At a charge of −3, it has 6 S at 2.42 Å, where Mo had 6 S at 2.40 Å.", "At a charge of 0 the defect can capture an electron from the conduction-band bottom, which frees 1.04 eV. The atoms then move, by 0.7 amu^½ Å in mass-weighted distance, and give 0.05 eV to phonons, so the emission peaks at 0.99 eV. They relax too little within the cell for the phonons' energy to be told from noise, but by a classical estimate the band is 0.12 eV wide at half its height at 300 K. As it came, that energy is 30 meV, for a Huang–Rhys factor of 1.6, which is only for information. The two states' parabolas cross 5.1 eV up, which is the classical barrier to capture without light. Any error in HSE06's gap passes into these energies. With so little relaxation the barrier can't be told from noise either. In our tests of an earlier version of this method in GaN, emission peaks were 0.15 to 0.9 eV too low, or 4 to 26% of its gap.", "Each layer's mean position in its plane was held, since in a supercell one defect can make whole layers slide, as it couldn't in a large crystal. The spin isn't settled, since in the first supercell, with no unpaired electrons the charge of −1 lies only about 0.05 eV higher than with two. That near the conduction-band bottom, and at so high a charge, (−2/−3) may not lie in the gap at all, given the error of the correction for the cell's size. No sure result came of the search for a distortion that traps a hole at a charge of −3, so a lower state at a charge of −2 may have been missed.", "The chemical potentials rest on energies at 0 K in r²SCAN+rVV10, by our DFT code, of the elements, the host and any competing phases, each relaxed within its symmetry and searched for lower magnetic states in small cells. Those phases were picked from lists of known and predicted crystals by earlier calculations and learned potentials' estimates, so one may have been missed. Unmeasured cells that seem to be only the host with a little of the guest weren't counted."], "on HSE06": ["Our DFT code then relaxed the perfect cell and six of the defect's structures in HSE06, on the same lattice but without dispersion forces. The perfect cell's atoms moved by up to 0.02 Å, which gained 0.14 eV, and the defect's structures were given the same moves beforehand. The valence-band top and the gap of 1.35 eV are HSE06's by our DFT code for the crystal's own cell, whose atoms were relaxed likewise, but on a k-mesh and with its symmetry kept. That narrowed the gap by 0.13 eV.", "At each structure's end our DFT code searched for a lower electronic state, with the net spin free. The atoms were held in that search, so it can miss a state that is lower only once they have moved. At a charge of +1 it found a state 0.07 eV lower, with a net moment of 0.0 μB, which isn't counted, since a carrier is in a band or a wide orbital there, which gains too much by exchange with itself in so small a cell.", "With r²SCAN+rVV10, VASP also relaxed the states that are stable or nearly so in a larger supercell, of 114 atoms whose images lie 13.8 Å apart, and corrected them likewise. That changed their energies by +0.12 eV at +1, −0.06 eV at 0, +0.03 eV at −1, −0.02 eV at −2 and −0.17 eV at −3. In that cell they and the perfect crystal were last relaxed with four k-points in place of one, which by itself changed their energies by up to 0.01 eV. But at +1 the run with four can't be used, as it didn't finish, moved the far atoms too or brought one of the defect's levels into a band. So the energy there is less sure, and takes that change from the nearest charge that has its own. HSE06 wasn't run in that cell, and its energies at those charges are given the same changes. A still larger cell might move a level by up to as much again, either way. Any other charge takes the change of the nearest one that was repeated.", "As the Fermi level rises through the gap, the defect's charge goes from 0 to −1, then −2, then −3. (0/−1) lies 0.34 eV above the valence-band top and 1.01 eV below the conduction-band bottom. (−1/−2) lies 0.65 eV above the valence-band top and 0.70 eV below the conduction-band bottom. (−2/−3) lies 1.07 eV above the valence-band top and 0.28 eV below the conduction-band bottom. No positive state was found to be stable in the gap.", "Counting from the valence-band top, the study from r²SCAN+rVV10's energies, in HSE06's gap of 1.48 eV on r²SCAN's structure, has (0/−1) at 0.44 eV; (−1/−2) at 0.82 eV; (−2/−3) at 1.22 eV.", "At a charge of −1, with two unpaired electrons and 68% of the atoms' spin on four Mo, it has 6 S at 2.42 Å, where Mo had 6 S at 2.39 Å. At a charge of 0, with one unpaired electron and 87% of the atoms' spin on six Mo, it has 6 S at 2.44 Å, where Mo had 6 S at 2.39 Å. At a charge of −2, with one unpaired electron and 72% of the atoms' spin on three Mo, it has 6 S at 2.40 to 2.44 Å, where Mo had 6 S at 2.39 Å. At a charge of −3, it has 6 S at 2.41 Å, where Mo had 6 S at 2.39 Å.", "The defect's own relaxation in HSE06 gained 0.02 eV at +1, 0.01 eV at 0, 0.00 eV at −1, 0.01 eV at −2 and 0.00 eV at −3.", "At a charge of 0 the defect can capture an electron from the conduction-band bottom, which frees 1.01 eV. The atoms then move, by 0.5 amu^½ Å in mass-weighted distance, and give 0.02 eV to phonons, so the emission peaks at 0.98 eV. They relax too little within the cell for the phonons' energy to be told from noise, but by a classical estimate the band is 0.08 eV wide at half its height at 300 K. As it came, that energy is 35 meV, for a Huang–Rhys factor of 0.6, which is only for information. The two states' parabolas cross 10.8 eV up, which is the classical barrier to capture without light. Any error in HSE06's gap passes into these energies. With so little relaxation the barrier can't be told from noise either. This hybrid's light, as it's calculated here, wasn't checked against measurement.", "Each layer's mean position in its plane was held, since in a supercell one defect can make whole layers slide, as it couldn't in a large crystal. That near the conduction-band bottom, and at so high a charge, (−2/−3) may not lie in the gap at all, given the error of the correction for the cell's size. No sure result came of the search for a distortion that traps a hole at a charge of −3, so a lower state at a charge of −2 may have been missed."], "on DD-RSH-CAM": ["Our DFT code then relaxed the perfect cell and six of the defect's structures in DD-RSH-CAM, on the same lattice but without dispersion forces. The perfect cell's atoms moved by up to 0.02 Å, which gained 0.14 eV, and the defect's structures were given the same moves beforehand. The valence-band top and the gap of 1.38 eV are DD-RSH-CAM's by our DFT code for the crystal's own cell, whose atoms were relaxed likewise, but on a k-mesh and with its symmetry kept. That narrowed the gap by 0.11 eV. DD-RSH-CAM's share of exact exchange falls from 100% at short range to 8% at long range, which is the inverse of the crystal's electronic permittivity, and is half way between at 0.3 Å. Where a band edge is made of d levels whose shell isn't full, DD-RSH-CAM's gap can be far too wide: by 1 to 3 eV in the monoxides from MnO to NiO (Liu et al., 2020, J. Phys.: Condens. Matter 32, 015502). In our tests it is 0.7 eV too wide in TiO₂, whose shell is empty, and in LiCoO₂, whose cobalt has no moment, it is 6.5 eV where HSE06 gives 4.2.", "At each structure's end our DFT code searched for a lower electronic state, with the net spin free. The atoms were held in that search, so it can miss a state that is lower only once they have moved. At a charge of +1 it found a state 0.08 eV lower, with a net moment of 0.0 μB, which isn't counted, since a carrier is in a band or a wide orbital there, which gains too much by exchange with itself in so small a cell.", "With r²SCAN+rVV10, VASP also relaxed the states that are stable or nearly so in a larger supercell, of 114 atoms whose images lie 13.8 Å apart, and corrected them likewise. That changed their energies by +0.12 eV at +1, −0.06 eV at 0, +0.03 eV at −1, −0.02 eV at −2 and −0.17 eV at −3. In that cell they and the perfect crystal were last relaxed with four k-points in place of one, which by itself changed their energies by up to 0.01 eV. But at +1 the run with four can't be used, as it didn't finish, moved the far atoms too or brought one of the defect's levels into a band. So the energy there is less sure, and takes that change from the nearest charge that has its own. DD-RSH-CAM wasn't run in that cell, and its energies at those charges are given the same changes. A still larger cell might move a level by up to as much again, either way. Any other charge takes the change of the nearest one that was repeated.", "As the Fermi level rises through the gap, the defect's charge goes from 0 to −1, then −2, then −3. (0/−1) lies 0.36 eV above the valence-band top and 1.02 eV below the conduction-band bottom. (−1/−2) lies 0.68 eV above the valence-band top and 0.69 eV below the conduction-band bottom. (−2/−3) lies 1.10 eV above the valence-band top and 0.28 eV below the conduction-band bottom. No positive state was found to be stable in the gap.", "Counting from the valence-band top, the study from r²SCAN+rVV10's energies, in HSE06's gap of 1.5 eV, has (0/−1) at 0.44 eV; (−1/−2) at 0.82 eV; (−2/−3) at 1.22 eV. That puts (0/−1) 1.04 eV, (−1/−2) 0.66 eV and (−2/−3) 0.26 eV below HSE06's conduction-band bottom.", "At a charge of −1, with two unpaired electrons and 71% of the atoms' spin on four Mo, it has 6 S at 2.43 Å, where Mo had 6 S at 2.39 Å. At a charge of 0, with one unpaired electron and 87% of the atoms' spin on six Mo, it has 6 S at 2.44 Å, where Mo had 6 S at 2.39 Å. At a charge of −2, with one unpaired electron and 72% of the atoms' spin on three Mo, it has 6 S at 2.40 to 2.44 Å, where Mo had 6 S at 2.39 Å. At a charge of −3, it has 6 S at 2.41 Å, where Mo had 6 S at 2.39 Å.", "The defect's own relaxation in DD-RSH-CAM gained 0.01 eV at +1, 0.02 eV at 0, 0.01 eV at −1, 0.01 eV at −2 and 0.01 eV at −3.", "At a charge of 0 the defect can capture an electron from the conduction-band bottom, which frees 1.02 eV. The atoms then move, by 0.5 amu^½ Å in mass-weighted distance, and give 0.02 eV to phonons, so the emission peaks at 0.99 eV. They relax too little within the cell for the phonons' energy to be told from noise, but by a classical estimate the band is 0.08 eV wide at half its height at 300 K. As it came, that energy is 35 meV, for a Huang–Rhys factor of 0.7, which is only for information. The two states' parabolas cross 10.9 eV up, which is the classical barrier to capture without light. Any error in DD-RSH-CAM's gap passes into these energies. With so little relaxation the barrier can't be told from noise either. This hybrid's light, as it's calculated here, wasn't checked against measurement.", "Each layer's mean position in its plane was held, since in a supercell one defect can make whole layers slide, as it couldn't in a large crystal. That near the conduction-band bottom, and at so high a charge, (−2/−3) may not lie in the gap at all, given the error of the correction for the cell's size. No sure result came of the search for a distortion that traps a hole at a charge of −3, so a lower state at a charge of −2 may have been missed."]}, "run_times": ["HSE06 single point, with a search for lower states, in our DFT code (54 atoms): 177 s on 8 vCPUs (AMD EPYC).", "HSE06 relaxation, with a search for lower states, in our DFT code, 2 runs (54 atoms): 97 to 390 s each on 8 vCPUs (AMD EPYC).", "HSE06 band edges of the host in our DFT code (6 atoms): 6 s on 16 vCPUs (AMD EPYC).", "HSE06 relaxation of the host's own cell in our DFT code (6 atoms): 13 s on 8 vCPUs (AMD EPYC).", "HSE06 band edges of the host in our DFT code (6 atoms): 16 s on 8 vCPUs (Intel Xeon).", "HSE06 relaxation, with a search for lower states, in our DFT code, 5 runs (54 atoms): 15 to 44 s each on one H200.", "DD-RSH-CAM single point, with a search for lower states, in our DFT code (54 atoms): 197 s on 8 vCPUs (AMD EPYC).", "DD-RSH-CAM relaxation, with a search for lower states, in our DFT code, 3 runs (54 atoms): 165 to 1,178 s each on 8 vCPUs (AMD EPYC).", "DD-RSH-CAM band edges of the host in our DFT code (6 atoms): 6 s on 16 vCPUs (AMD EPYC).", "DD-RSH-CAM relaxation of the host's own cell in our DFT code (6 atoms): 11 s on 8 vCPUs (AMD EPYC).", "DD-RSH-CAM band edges of the host in our DFT code (6 atoms): 17 s on 8 vCPUs (Intel Xeon).", "DD-RSH-CAM relaxation, with a search for lower states, in our DFT code, 4 runs (54 atoms): 22 to 49 s each on one H200.", "HSE06 single point, with a search for lower states, in our DFT code (54 atoms): 15 s on one H200.", "DD-RSH-CAM single point, with a search for lower states, in our DFT code (54 atoms): 20 s on one H200.", "HSE06 single point of a reference in our DFT code, 2 runs (1 to 4 atoms): 11 to 23 s each on 8 vCPUs (AMD EPYC).", "r²SCAN+rVV10 single point, with a search for lower states, in our DFT code, 5 runs (54 atoms): 105 to 219 s each on 8 vCPUs (AMD EPYC, Intel Xeon).", "r²SCAN+rVV10 single point of a reference in our DFT code, 2 runs (1 to 4 atoms): 4 s each on 8 vCPUs (AMD EPYC).", "G₀W₀ of the host in our DFT code (6 atoms): 5 s on 32 vCPUs (AMD EPYC).", "G₀W₀ of a doped supercell in our DFT code (54 atoms): 52 s on 16 vCPUs (AMD EPYC)."]}